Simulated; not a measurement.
{"formula": "Nb2P5", "space_group": "Pnma", "property": "electric field gradients and quadrupole couplings", "method": {"name": "r²SCAN", "program": "dft", "known_error": "In our tests on 74 crystals, 83 quadrupole couplings of various elements lay typically 10% from the measured ones, and within 25% four times in five, though small ones can be far off."}, "notes": ["The gradients are for atoms at rest. Vzz is the tensor's principal value of largest size. A coupling is the size of eQVzz/h, for the isotope's tabulated quadrupole moment Q (Stone, IAEA, INDC(NDS)-0833, 2021). A site's number counts its element's sites in the structure's order."], "caution": "Some of these results are doubtful; see the notes after them.", "values": {"sites": {"Nb1": {"Vzz_1e21_V_per_m2": 4.56, "asymmetry": 0.87, "Vzz_axis": "along b", "isotope": "93Nb", "quadrupole_coupling_size_MHz": 35.3, "highest_NQR_line_MHz": 5.51}, "Nb2": {"Vzz_1e21_V_per_m2": -3.93, "asymmetry": 0.3, "Vzz_axis": "at 42° to its shortest bond (to P)", "isotope": "93Nb", "quadrupole_coupling_size_MHz": 30.4, "highest_NQR_line_MHz": 5.03}, "P1": {"Vzz_1e21_V_per_m2": -7.56, "asymmetry": 0.81}, "P2": {"Vzz_1e21_V_per_m2": -6.28, "asymmetry": 0.2}, "P3": {"Vzz_1e21_V_per_m2": 7.8, "asymmetry": 0.79}, "P4": {"Vzz_1e21_V_per_m2": 0.93, "asymmetry": 0.89}, "P5": {"Vzz_1e21_V_per_m2": 2.09, "asymmetry": 0.85}}}, "structure": {"cell": {"a": 16.745, "b": 3.383, "c": 7.916}, "sites": [["Nb", "4c", 0.0952, 0.25, 0.1647], ["Nb", "4c", 0.2736, 0.25, 0.1737], ["P", "4c", 0.022, 0.25, 0.8798], ["P", "4c", 0.0403, 0.25, 0.4626], ["P", "4c", 0.1155, 0.25, 0.6844], ["P", "4c", 0.3153, 0.25, 0.4973], ["P", "4c", 0.3149, 0.25, 0.847]], "relaxed_in": "r²SCAN", "starting_structure": "a calculated one from the Materials Project"}, "ground_state": {"method": "r²SCAN", "program": "dft", "energy_above_hull_meV_per_atom": 19, "magnetic_order": "none"}, "notes_on_the_results": {"notes": ["By Löwdin's projections, Nb1's d orbitals hold 4.37 electrons, and dxy + dx²−y² − (dxz + dyz)/2 − dz² is +0.07, with z along the axis of Vzz; Nb2's d orbitals hold 4.31 electrons, and dxy + dx²−y² − (dxz + dyz)/2 − dz² is −0.08, with z along the axis of Vzz. These counts move charge from anions to cations, so they compare only between sites with like neighbours, and to about 0.03 electron. A positive imbalance makes Vzz more positive, but uneven p orbitals, which aren't counted, often outweigh it.", "At P1, P2, P3, P4 and P5, a coarser mesh of k-points may change the gradient by up to a quarter, or by 0.04 × 10²¹ V/m² where it is small.", "Where the asymmetry is near 1, Vzz's sign and axis say little."]}, "run_times": {"this_property": ["r²SCAN single point with electric field gradients, 2 runs (28 atoms): 14 s (220 k-points) and 16 s (120 k-points) on 16 vCPUs.", "r²SCAN single point (28 atoms, 220 k-points): 25 s on 16 vCPUs (AMD EPYC).", "Together these used 15 vCPU-minutes."]}}